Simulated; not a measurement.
{"formula": "La8Sc", "space_group": "I4/mmm", "property": "a calculation that gave no result", "of": {"calculation": "a calculation of field gradients", "settings": {"element": "Sc", "spin_orbit": false}}, "method": {"name": "a calculation of field gradients, for the crystal as relaxed in r²SCAN", "program": "dft"}, "notes": ["The remaining notes are on the crystal's structure and ground state.", "r²SCAN can give a metal moments that are too large, or that the real one lacks, and can choose the wrong order."], "caution": "The crystal's structure or ground state is in some doubt; see the notes after the results.", "structure": {"cell": {"a": 11.113, "c": 5.279}, "sites": [["La", "8h", 0.3358, 0.3358, 0], ["La", "8i", 0.3268, 0, 0], ["Sc", "2a", 0, 0, 0]], "relaxed_in": "r²SCAN", "starting_structure": "a calculated one from the Alexandria database"}, "notes_on_the_results": {"notes": ["The electrons settled in another state when they were calculated again.", "The remaining notes are on the crystal's structure and ground state.", "In its magnetic order, a distortion strains the crystal by up to 0.7% and shifts atoms by up to 0.05 Å, which is averaged out in the structure that is given."]}, "run_times": {"this_calculation": ["r²SCAN single point with electric field gradients, 2 runs (36 atoms, 80 k-points, spin-polarised): 9.1 to 12 min each on 16 vCPUs (AMD EPYC)."], "relaxation_and_ground_state": ["The learned potential PET-MAD, first guess at the structure, which DFT may not use (9 atoms): 12 s on 4 vCPUs (AMD EPYC).", "r²SCAN single point, 5 runs (9 atoms): from 13 s (160 k-points, light settings) to 44 s (192 k-points, spin-polarised, light settings) on 4 vCPUs (AMD EPYC), summing to 2.4 min.", "r²SCAN single point, 6 runs (spin-polarised, light settings): from 18 s (18 atoms, 80 k-points) to 93 s (36 atoms, 40 k-points) on 16 vCPUs (AMD EPYC), summing to 6.1 min.", "r²SCAN relaxation, 7 runs (spin-polarised): from 34 s (9 atoms, 320 k-points, 4 steps) to 5.7 min (36 atoms, 40 k-points, 9 steps) on 16 vCPUs, summing to 16 min.", "r²SCAN relaxation (9 atoms, 45 k-points, spin-polarised, 5 steps): 37 s on 4 vCPUs (AMD EPYC).", "r²SCAN single point with band energies (36 atoms, 80 k-points, bands at 62 k-points, spin-polarised): 5.8 min on 16 vCPUs (AMD EPYC).", "Together these used 7.7 vCPU-hours."]}}